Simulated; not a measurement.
{"formula": "YSi", "space_group": "P2_1/m", "property": "surface energy and work function", "of": {"face": "(0 0 1)", "termination": "Y, with Si at 1.12 Å beneath it as cut"}, "method": {"name": "r²SCAN on a slab", "program": "dft", "known_error": "In our r²SCAN tests, work functions were 0.2 eV too low on average and up to 0.7 (37 faces of 16 crystals), and five elements' mean surface energies within 21% of measurement; compounds' are untested."}, "notes": ["The surface stress is rough: in our test on one face of a metal, it went from 0.8 to 1.9 N/m with the mesh and the thickness.", "The cut breaks 27.4 Y–Si (2.96 to 3.12 Å) and 18.3 Y–Y (3.54 to 3.69 Å) bonds per nm², for the two new faces together.", "The slab is bare and stoichiometric. A learned potential (PET-OMat) chose its cut and starting positions, from which r²SCAN relaxed it. A reconstruction may have been missed, and no other thickness was tried."], "structure": {"cell": {"a": 5.7, "b": 3.843, "c": 39.734, "beta": 93.57}, "sites": [["Y", "2e", 0.0114, 0.25, 0.086], ["Y", "2e", 0.0632, 0.25, 0.586], ["Y", "2e", 0.1482, 0.25, 0.7859], ["Y", "2e", 0.2529, 0.25, 0.9859], ["Y", "2e", 0.3216, 0.25, 0.1859], ["Y", "2e", 0.4241, 0.25, 0.3859], ["Y", "2e", 0.4764, 0.25, 0.886], ["Y", "2e", 0.6499, 0.25, 0.286], ["Y", "2e", 0.735, 0.25, 0.4859], ["Y", "2e", 0.8374, 0.25, 0.6859], ["Si", "2e", 0.1254, 0.25, 0.2576], ["Si", "2e", 0.2098, 0.25, 0.4575], ["Si", "2e", 0.3378, 0.25, 0.6575], ["Si", "2e", 0.5114, 0.25, 0.0575], ["Si", "2e", 0.5387, 0.25, 0.5575], ["Si", "2e", 0.6231, 0.25, 0.7575], ["Si", "2e", 0.7533, 0.25, 0.9576], ["Si", "2e", 0.7966, 0.25, 0.1576], ["Si", "2e", 0.9246, 0.25, 0.3575], ["Si", "2e", 0.9517, 0.25, 0.8575]], "relaxed_in": "r²SCAN", "starting_structure": "a calculated one from the Open Quantum Materials Database", "slab": {"atoms": 40, "thickness_A": 39.7, "surface_cell": {"a": 3.84, "b": 5.7, "gamma": 90.0}}}, "values": {"surface_energy_J_per_m2": 1.76, "work_function_eV": 2.43, "tensile_surface_stress_averaged_over_directions_N_per_m": 0.9, "outer_atoms_move_out_from_slab_middle_A": {"Y": -0.19}}, "ground_state": {"method": "r²SCAN", "program": "dft", "energy_above_hull_meV_per_atom": 0, "magnetic_order": "none"}, "run_times": {"this_property": ["The learned potential PET-OMat, first guess at the structure, which DFT may not use (40 atoms): 10 s on 4 vCPUs (AMD EPYC).", "The learned potential PET-OMat, screening and relaxations of candidate slabs, 4 runs: from 81 s (at most 112 atoms, 1 face) to 5.0 min (at most 112 atoms, 8 faces) on 16 vCPUs (AMD EPYC), summing to 11 min.", "r²SCAN relaxation in a fixed cell, 3 runs (cell with vacuum, 5 steps): from 2.2 min (40 atoms, 70 k-points) to 7.2 min (160 atoms, 7 k-points) on 16 vCPUs (Intel Xeon), summing to 12 min.", "r²SCAN single point, 6 runs: from 57 s (40 atoms, 360 k-points) to 4.4 min (80 atoms, 30 k-points, cell with vacuum) on 16 vCPUs, summing to 13 min.", "Together these used 9.7 vCPU-hours.", "These runs were for 3 cuts of its faces together."]}}